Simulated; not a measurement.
{"formula": "ScB9N", "space_group": "R-3m", "property": "dilute substitutional solute", "of": {"solute": "O", "on_the_site_of": "N"}, "method": {"name": "r²SCAN supercell, relaxed in a fixed cell and corrected for its strain", "program": "dft", "known_error": "In pure non-magnetic metals, plain r²SCAN missed 22 measured heats of solution by 0.13 eV on average and up to 0.5, 32 changes of volume by 0.6 Å³ and up to 3.8, with transition metals' the worst, and 18 bindings with a vacancy by 0.07 eV and up to 0.2, and all three heats at saturation were 0.3 to 0.7 eV too high; no compound was checked."}, "notes": ["One atom of O took the place of one of N in a supercell of 88 atoms that repeats every 9.2 Å, and the atoms were relaxed in the fixed cell."], "structure": {"cell": {"a": 5.455, "c": 20.23}, "sites": [["Sc", "6c", 0, 0, 0.1967], ["B", "18h", 0.1081, 0.8919, 0.0678], ["B", "18h", 0.1086, 0.8914, 0.5351], ["B", "18h", 0.1565, 0.8435, 0.6816], ["N", "6c", 0, 0, 0.3043]], "relaxed_in": "r²SCAN", "starting_structure": "a guess, made by putting other elements into another crystal's structure, and relaxing or resizing it with learned potentials"}, "values": {"replaces": "N", "heat_of_solution_from_its_element_eV": -3.29, "chemical_potential_of_the_replaced_atom_for_that_heat_from_its_element_eV": -3.19, "heat_of_solution_at_saturation_eV": 1.83, "change_of_volume_Å3_per_solute_atom": -0.2}, "ground_state": {"method": "r²SCAN", "program": "dft", "energy_above_hull_meV_per_atom": 0, "magnetic_order": "none"}, "notes_on_the_results": {"notes": ["Its heat of solution on N is −3.29 eV, counted from O₂ molecules, so dissolving it gives off heat. That is for the growth of the host that favours the solute most, with a chemical potential, counted from the element at 0 K, of −3.19 eV for N, in equilibrium with solid ScB₂ from the Materials Project and solid ScB₁₂ from the Materials Project. At saturation the heat on N is 1.83 eV, with chemical potentials, counted from the elements at 0 K, of −5.13 eV for O and −3.19 eV for N, in equilibrium with solid ScB₂ from the Materials Project, solid ScB₁₂ from the Materials Project and solid B₆O from the Materials Project. The higher the heat at saturation, the less dissolves there. The other elements' sites weren't calculated, and may be cheaper.", "Relaxing moves the nearest atoms: 3 B by 0.04 Å outwards. The O ends 0.04 Å off the site, and as nearest neighbours has 3 B at 1.54 Å. By the cell's stress and the host's bulk modulus, each atom of O would hardly change the crystal's volume, by −0.2 Å³. This state has no moments, and no run started with one on the solute.", "No site between the atoms was calculated. The cell was relaxed again after the O had been pushed 0.3 Å off its place, so that no symmetry could hold it. That gained no more than 0.02 eV. A lower form may still have been missed. Zero-point motion and the entropy of vibrations are left out."]}, "run_times": {"this_property": ["Choice of a supercell: 2 s on 16 vCPUs (AMD EPYC).", "r²SCAN single point, 5 runs: from 11 s (22 atoms, 972 k-points) to 2.2 min (88 atoms, 243 k-points) on 16 vCPUs (Intel Xeon), summing to 3.5 min.", "r²SCAN relaxation in a fixed cell, 3 runs (88 atoms, 3×3×3 k-mesh): from 17 s to 1.8 min (both of those: 6 steps) on 16 vCPUs, summing to 2.7 min.", "Together these used 99 vCPU-minutes.", "Its runs, timed or not, include those on the perfect crystal, but not any shared ones behind its elements' energies and its competing phases."]}}